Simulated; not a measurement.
{"formula": "CaLaZn4", "space_group": "Imm2", "property": "optical response and colour of a metal", "method": {"name": "r²SCAN", "program": "dft", "known_error": "In our tests on 21 metals, its reflectance near 633 nm missed the measured one by 4 percentage points in the median, but by 19 to 28 in copper, TiN and AuAl₂, and in an earlier test by 38 in VN."}, "notes": ["The spectrum is that of independent particles, without local fields or spin–orbit coupling. The free electrons' damping isn't calculated, but taken as 0.1 eV. The transitions between bands are smeared by 0.1 eV, and their lifetimes, which would smooth peaks and dips, are left out.", "A reflectance is a flat surface's at normal incidence, and the colour is that of its mirror reflection in daylight. They and ε are means over polarisations. The film is free-standing and has that mean ε, and the sunlight is AM1.5G. The sphere is far smaller than the wavelength, and a value for a range is a mean over photon energy.", "r²SCAN misplaces the f levels of La, so the transitions from or to them are unreliable.", "The lowest plasmon is taken as the first energy at which ε₁ rises through zero with an ε₂ under 2, or under 5 if that zero is sharp. The strongest peak of energy loss can lie far higher. Over 8 eV ε₁ often grazes zero, so the plasmon can be many eV wide, and another zero could have counted. Its energy hasn't been tested against measurement."], "values": {"unscreened_plasma_energy_of_free_electrons_eV": 3.57, "least_unscreened_plasma_energy_over_polarisations_eV": 3.28, "polarisation_of_plasmon_and_onset": "along a", "lowest_plasmon_eV": 12.23, "interband_onset_eV": null, "reflectance_percent": {"450 nm": 61, "550 nm": 63, "633 nm": 67, "650 nm": 68}, "permittivity_at_633_nm": {"ε1": -12, "ε2": 17}, "interband_ε2": {"0.5 eV": 77, "0.75 eV": 58, "1 eV": 37, "1.25 eV": 32, "1.5 eV": 33, "2 eV": 16, "3 eV": 7.2, "5 eV": 6.3}, "plasmonic_quality_−ε1/ε2_at_633_nm": 0.67, "colour_CIELAB": {"L*": 83, "a*": 2, "b*": 3, "C*": 3}, "sunlight_absorbed_by_an_opaque_piece_percent": 35, "daylight_through_a_10_nm_film_percent": 27, "width_of_hyperbolic_range_eV": 0.0, "absorption_of_a_small_sphere_in_water_um2_per_um3": {"400 to 700 nm": 21, "700 to 1350 nm": 4.2}, "mean_interband_ε2_from_800_to_2500_nm": 44}, "structure": {"cell": {"a": 4.599, "b": 7.463, "c": 7.543}, "sites": [["Ca", "2a", 0, 0, 0], ["La", "2b", 0, 0.5, 0.081], ["Zn", "4d", 0, 0.1906, 0.3701], ["Zn", "4d", 0, 0.3021, 0.6999]], "relaxed_in": "r²SCAN", "starting_structure": "a calculated one from the Open Quantum Materials Database"}, "ground_state": {"method": "r²SCAN", "program": "dft", "energy_above_hull_meV_per_atom": 0, "magnetic_order": "none"}, "notes_on_the_results": {"notes": ["The free electrons' plasma energy is 3.57 eV (3.9 along a, 3.3 along b and 3.4 along c). The plasmon is given for light polarised along a, where the crystal conducts best. That polarisation's ε₁ first rises through zero at 3.37 eV, but with an ε₂ of 5.4 that is too damped to count as a plasmon. The lowest zero that is sharp, or has little loss, is the plasmon at 12.23 eV.", "Up to 8 eV, the mean ε₂ of the transitions between bands has a local peak of 7.0 at 4.3 eV. For light polarised along a, the ε₂ of the transitions between bands is already over 1 at 0.3 eV, the lowest energy that is looked at, so no onset is given. A clear window, in which it stays under 1 just above the plasmon, is looked for only where the plasmon lies under 5 eV.", "Between 0.5 and 5 eV, a small sphere of it in water absorbs with its most prominent peak at 3.59 eV, where its cross-section for each volume is 66 μm² per μm³ and ε is −2.7 + 4.0i for the polarisation that absorbs most. By 5 eV that cross-section has risen further, to 81. The sphere's plasmon needs ε₁ near −3.5 and a small ε₂.", "From 3.37 eV to 4.26 eV, ε₁ is negative for one polarisation and positive for another, and that is the widest of several such stretches. But to count as hyperbolic it has to be larger in size than ε₂ in both, and no such range is 0.05 eV wide. Within that stretch it comes nearest at 3.96 eV, where ε is 1.0 + 7.6i along a, −2.0 + 4.9i along b and −0.77 + 4.8i along c."]}, "run_times": {"this_property": ["r²SCAN single point with independent-particle optics (6 atoms, 500 k-points, 55 empty bands, k·p interpolation between the k-points): 16 min on 4 vCPUs (AMD EPYC)."]}}